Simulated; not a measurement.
{"formula": "Ti3Cu", "space_group": "P4/mmm", "property": "relaxed structure and formation energy", "method": {"name": "r²SCAN", "program": "dft", "known_error": "On alloys and other crystals with few anions or none in our tests, it missed measured formation enthalpies by 0.05 eV per atom and volumes by 1.5% on average. Its competing phases and elements may have used any of our builds. Put on one zero, their energies agreed within 0.13 meV per atom in nine of ten, but about one magnetic run in fifty ended in another state."}, "notes": ["A learned potential took the relaxation's first steps, and DFT finished it. No distortion of lower symmetry was looked for, except any that an order of spins or orbitals brings, so the crystal may be unstable against one.", "The hull is built from a list of measured and predicted phases of these elements, in the same method. Most of those were relaxed by a learned potential and then loosely by DFT, which in a few left the potential's cell as it was.", "In our tests the cohesive energies of 22 transition metals missed by 0.4 eV per atom on average, and a compound carries its elements' errors in proportion.", "The states at the Fermi level are averaged over about 0.1 eV.", "A label such as Ti1 counts that element's sites, in the structure's order.", "The formation energy is relative to ω-Ti (lower in r²SCAN than its usual form) and fcc Cu."], "structure": {"cell": {"a": 2.885, "c": 7.535}, "sites": [["Ti", "1a", 0, 0, 0], ["Ti", "2h", 0.5, 0.5, 0.267], ["Cu", "1b", 0, 0, 0.5]], "relaxed_in": "r²SCAN", "before_relaxation": {"source": "a calculated one from the Alexandria database", "space_group": "P4/mmm", "cell": {"a": 2.893, "c": 7.585}, "sites": [["Ti", "1a", 0, 0, 0], ["Ti", "2h", 0.5, 0.5, 0.2638], ["Cu", "1b", 0, 0, 0.5]]}}, "values": {"formation_energy_eV_per_atom": -0.051, "energy_above_hull_meV_per_atom": 37, "cohesive_energy_eV_per_atom": 4.54, "band_gap_eV": 0.0, "states_at_fermi_level_per_eV_per_atom": 0.72, "unenhanced_sommerfeld_coefficient_mJ_per_K2_per_mol_of_atoms": 1.7, "density_g_per_cm3": 5.48, "volume_Å3_per_atom": 15.68, "magnetic_order": "none", "dimensions_of_bonding": 3, "is_polar": false, "nearest_neighbours_Å": {"Ti–Cu": 2.69, "Ti–Ti": 2.87}, "neighbours": {"Ti1": "12 Ti (8 at 2.87 and 4 at 2.89 Å) [cuboctahedron]", "Ti2": "4 Cu at 2.69 Å and 8 Ti (4 at 2.87 and 4 at 2.89 Å) [cuboctahedron]", "Cu": "8 Ti at 2.69 Å and 4 Cu at 2.89 Å [cuboctahedron]"}, "lowest_mixture_of_other_formulas": [{"formula": "Ti2Cu", "space_group": "I4/mmm", "share_of_atoms": 0.75, "formation_energy_eV_per_atom": -0.117, "structure_is_from": "the Materials Project"}, {"formula": "Ti", "share_of_atoms": 0.25}], "energy_above_that_mixture_meV_per_atom": 37}, "measured": ["Measured: volume 15.53 Å³/atom (diffraction)."], "notes_on_the_results": {"notes": ["Another structure of this formula, one built by analogy with a form of Ti₃Au, in space group Pm-3n, is level with the crystal, and its volume is about 2% smaller.", "No lower state came from starting with parallel or opposed spins."]}, "run_times": {"relaxation_and_ground_state": ["The learned potential PET-MAD, first guess at the structure, which DFT may not use (4 atoms): 15 s on 4 vCPUs (AMD EPYC).", "r²SCAN single point, 11 runs: from 5 s (4 atoms, 486 k-points, light settings) to 19 s (8 atoms, 288 k-points, spin-polarised, light settings) on 4 vCPUs, summing to 2.0 min.", "r²SCAN relaxation (4 atoms, 588 k-points, 7 steps): 7 s on 4 vCPUs (Intel Xeon 6975P-C).", "r²SCAN relaxation (4 atoms, 3,380 k-points, 5 steps): 8 s on 16 vCPUs (AMD EPYC).", "r²SCAN single point with band energies (4 atoms, 726 k-points, bands at 288 k-points): 13 s on 4 vCPUs (Intel Xeon Platinum 8488C).", "Together these used 12 vCPU-minutes."]}}